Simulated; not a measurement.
{"formula": "AgInTeSe", "space_group": "Cc", "property": "point defect", "of": {"defect": "Fe on In's site"}, "method": {"name": "r²SCAN+rVV10 supercell at one k-point, searched from several starting structures in PBEsol, corrected for its size, and set against HSE06's band edges", "program": "VASP 6.6.1, with our DFT code for the band edges and the permittivity, and pydefect 0.10.1 for the correction", "known_error": "Twenty-nine levels of Ti to Cu, nearly all in tetrahedral semiconductors, were 0.2 eV from measured ones on average, but both in gaps of over 3.5 eV were 0.8 too high; formation energies were 0.5 eV off for Schottky and Frenkel pairs, nearly all in halides, and a like calculation of neutral oxygen vacancies was 0.8 eV off."}, "notes": ["Where Fe has a partly filled d or f shell, its levels are less sure, since r²SCAN misplaces such a shell.", "The remaining notes are on the crystal's structure and ground state.", "r²SCAN+rVV10 puts Cu's and Ag's filled d levels too high, so such a compound's gap is typically 0.6 to 1.1 eV too narrow, and can close.", "With spin–orbit coupling a gap in r²SCAN+rVV10 is usually too narrow, so it needn't be nearer the real one than the gap without."], "caution": "Some of these results are doubtful; see the notes after them.", "structure": {"cell": {"a": 8.888, "b": 8.899, "c": 7.527, "beta": 125.23}, "sites": [["Ag", "4a", 0, 0.1396, 0], ["In", "4a", 0.0198, 0.383, 0.4984], ["Te", "4a", 0.135, 0.1214, 0.7482], ["Se", "4a", 0.1362, 0.3796, 0.2495]], "relaxed_in": "r²SCAN+rVV10", "starting_structure": "a calculated one from the Open Quantum Materials Database"}, "values": {"host_band_gap_eV": 0.92, "stable_charges": [0, -1], "transition_levels": [{"charges": "0/-1", "above_valence_band_eV": 0.77, "below_conduction_band_eV": 0.15}], "formation_energy_with_fermi_level_at_valence_band_top_eV": {"0": 0.49, "-1": 1.26, "-2": 3.12}, "formation_energy_with_fermi_level_in_mid_gap_eV": 0.49, "growth_for_these_energies": {"favours_the_defect": "most", "chemical_potentials_from_elements_at_0_K_eV": {"Fe": -0.46, "In": -1.18}, "in_equilibrium_with": ["the phases into which the crystal would decompose, in its place", "elemental Te", "solid Ag₂Te from the Materials Project", "solid AgIn₃Se₅ (structure by analogy)", "solid AgInTe₂ from the Materials Project", "solid Fe₄Se₅ from our own calculations"]}, "unpaired_electrons": {"0": 5, "-1": 4}}, "ground_state": {"method": "r²SCAN+rVV10", "program": "our DFT code", "energy_above_hull_meV_per_atom": 7, "magnetic_order": "none"}, "notes_on_the_results": {"notes": ["Charges from +3 to −3 were calculated, in a supercell of 48 atoms whose images lie 11.7 Å apart. There, at one mean-value k-point, away from Γ, VASP relaxed 34 defect structures with PBEsol, and then, with r²SCAN+rVV10, the best at each charge that the defect held. A relaxation stops, often at its first step in the second functional, once it is predicted to gain under 4 meV more in the first or 8 meV in the second, and that gain is counted. One that runs out of steps may have up to 50 meV left. The size correction (after Kumagai and Oba) uses a static permittivity of 10.3 to 11.2 by axis, from our DFT code's perturbation theory with r²SCAN. That functional gives this crystal a direct gap of only 0.48 eV, so the permittivity is a rough one, from a coarse k-mesh that avoids the points of high symmetry.", "Aligned by the mean electrostatic potential, HSE06's valence-band top lies 0.29 eV below r²SCAN+rVV10's, and its conduction-band bottom 0.20 eV above r²SCAN+rVV10's, whose gap is 0.43 eV with the supercell's settings. These values leave out spin–orbit coupling, which narrows the ground state's gap by 0.10 eV. Unless it is said below, a deep level stays put while those edges move, so its depth changes by that edge's shift.", "At a charge of −1, with four unpaired electrons and 92% of the atoms' spin on one Fe, it has 2 Se at 2.42 Å and 2 Te at 2.63 Å, where In had 2 Se at 2.61 Å and 2 Te at 2.79 Å. At a charge of 0, with five unpaired electrons and 81% of the atoms' spin on one Fe, it has 2 Se at 2.41 Å and 2 Te at 2.62 Å, where In had 2 Se at 2.61 Å and 2 Te at 2.79 Å.", "These energies put the crystal 7 meV per atom above its competing phases of other formulas, which is within the functional's error, so it is taken as level with them, which narrows the chemical potentials' range or fixes them.", "With the Fermi level at the valence-band top, the formation energy is 2.97 eV at a charge of +3. By these runs that charge is never stable, and in a larger cell the defect may not keep it.", "At a charge of −2, where it isn't stable, the last carriers may be the band's own, which only so small a cell holds near the defect. The level (0/−1) lies inside r²SCAN's own conduction band, and would leave the gap if it moved with that edge to HSE06's. Only the nearest neighbours are listed, so longer bonds may be left out."]}, "run_times": {"this_property": ["Our DFT code, r²SCAN single point, 2 runs (8 atoms): 12 s (36 k-points) and 30 s (180 k-points) on 4 vCPUs (AMD EPYC).", "Our DFT code, r²SCAN single point with band energies (8 atoms, 100 k-points, bands at 146 k-points): 18 s on 16 vCPUs (AMD EPYC).", "Our DFT code, r²SCAN single point with band energies (8 atoms, 100 k-points, bands at 5 k-points): 19 s on 4 vCPUs (AMD EPYC).", "Our DFT code, HSE06 single point with band energies (8 atoms, 75 k-points, bands at 1 k-point): 2.7 min on 16 vCPUs (AMD EPYC).", "Our DFT code, HSE06 single point (8 atoms, 75 k-points): 2.3 min on 16 vCPUs (AMD EPYC).", "Our DFT code, r²SCAN single point with band energies (8 atoms, 75 k-points, bands at 4 k-points): 14 s on 4 vCPUs (AMD EPYC).", "Our DFT code, r²SCAN DFPT permittivity and Born charges with their ground state (8 atoms, 32 k-points): 2.3 min on 16 vCPUs (AMD EPYC).", "Our DFT code, r²SCAN DFPT Γ-point phonons with their ground state (8 atoms, 32 k-points): 12 min on 16 vCPUs (AMD EPYC).", "pydefect, finite-size charge corrections, 37 runs: 2 to 3 s each on 4 vCPUs, summing to 83 s.", "Its runs, timed or not, include those on the perfect crystal, and any on an element, but not those behind its hull of competing phases."]}}